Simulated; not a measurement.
{"formula": "NdAlGe2O7", "space_group": "P2_1/c", "property": "effective masses", "method": {"name": "r²SCAN without spin–orbit coupling or phonons, as the bare bands' conductivity masses, averaged over each edge's carriers at 300 K", "program": "Our DFT code and BoltzTraP2 26.3.1"}, "notes": ["A carrier's mass is the harmonic mean over directions.", "The distance to the next band is the least at one k-point, among the states within 0.1 eV of the edge.", "Real 4f levels, which are left out, can lie within the gap, and then take the place of a band edge.", "Coordinates of k are in the reciprocal axes of the conventional cell.", "The remaining notes are on the crystal's structure and ground state.", "Nd is calculated as trivalent, with its 4f electrons held in the core, so their moment and levels are left out. Its PAW file is pslibrary's, regenerated with an added f projector that was set by agreement with VASP.", "The gap in r²SCAN is usually too narrow, but the 4f levels that are left out, above all Pr's and Tb's, can really lie inside a wide gap, and make the real one narrower still."], "caution": "Some of these results are doubtful; see the notes after them.", "values": {"electron_mass_mₑ": 0.42, "electron_masses_by_direction_mₑ": {"along b": 0.39, "at 10° from c": 0.41, "at 10° from the normal to the bc plane": 0.45}, "electron_density_of_states_mass_mₑ": 0.41, "effective_density_of_conduction_states_at_300_K_per_cm3": 6.6e+18, "conduction_bottom_at": "Γ", "distance_to_the_next_conduction_band_eV": 1.13, "hole_mass_mₑ": 3.0, "hole_masses_by_direction_mₑ": {"along a": 1.4, "along b": 3.8, "normal to the ab plane": 37}, "hole_density_of_states_mass_mₑ": 4.5, "effective_density_of_valence_states_at_300_K_per_cm3": 2.4e+20, "valence_top_at": "zone-boundary point k = (0.5, 0, 0)", "distance_to_the_next_valence_band_eV": 0.0}, "structure": {"cell": {"a": 7.238, "b": 6.536, "c": 12.754, "beta": 117.55}, "sites": [["Nd", "4e", 0.2363, 0.1473, 0.4741], ["Al", "4e", 0.2133, 0.103, 0.7301], ["Ge", "4e", 0.2093, 0.6571, 0.4508], ["Ge", "4e", 0.3018, 0.59, 0.7197], ["O", "4e", 0.0046, 0.6622, 0.9149], ["O", "4e", 0.1606, 0.6814, 0.1873], ["O", "4e", 0.2023, 0.051, 0.8644], ["O", "4e", 0.2237, 0.1156, 0.277], ["O", "4e", 0.2473, 0.5026, 0.5736], ["O", "4e", 0.407, 0.6763, 0.9761], ["O", "4e", 0.4283, 0.1216, 0.6979]], "relaxed_in": "r²SCAN", "starting_structure": "a calculated one from the Materials Project"}, "ground_state": {"method": "r²SCAN", "program": "our DFT code", "energy_above_hull_meV_per_atom": 0, "magnetic_order_without_4f_moments": "none"}, "notes_on_the_results": {"on_the_method": {"known_error": "We have no test on bands as narrow as its holes', whose masses depend strongly on the functional, and whose real carriers often hop as small polarons."}}, "run_times": {"this_property": ["Our DFT code, r²SCAN single point with band energies, 6 runs (44 atoms, 18 k-points): from 10 s (bands at 5 k-points) to 2.6 min (bands at 214 k-points) on 16 vCPUs, summing to 7.8 min.", "BoltzTraP2, band interpolation and Boltzmann transport (44 atoms, 9 bands, 474 irreducible k-points): 20 s on 4 vCPUs (AMD EPYC).", "Together these used 2.1 vCPU-hours."]}}